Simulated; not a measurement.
{"formula": "K3NaV2Cl9", "space_group": "C2/m", "property": "band gap", "method": {"name": "HSE06, without phonons or spin–orbit coupling", "program": "dft", "known_error": "In our tests on 44 magnetic insulators of 3d metals, HSE06 missed the measured gap, mostly an edge of absorption, by 0.7 eV on average, and was usually too wide."}, "notes": ["Whether the gap is direct is judged in the zone of the magnetic cell, which is twice as large as the crystal's primitive cell and folds its bands.", "HSE06 can hold up moments and open a false gap in a compound that is really a metal, as many with one d electron or a mixed valence are.", "The remaining notes are on the crystal's structure and ground state.", "r²SCAN+U+rVV10 can choose the wrong magnetic order, or give one to a crystal that really has none.", "With a U, an order of the d orbitals can distort a crystal far more than it really does."], "caution": "Some of these results are doubtful; see the notes after them.", "values": {"band_gap_eV": 0.54, "gap_type": "direct", "least_direct_gap_eV": 0.54, "sizes_of_the_largest_moments_within_atomic_spheres_μB": {"V": 2.32}}, "structure": {"cell": {"a": 12.105, "b": 7.058, "c": 8.674, "beta": 90.51}, "sites": [["K", "2a", 0, 0, 0], ["K", "4i", 0.3318, 0, 0.3489], ["Na", "2c", 0, 0, 0.5], ["V", "4i", 0.3351, 0, 0.837], ["Cl", "2b", 0, 0.5, 0], ["Cl", "4e", 0.25, 0.25, 0], ["Cl", "4i", 0.1735, 0, 0.6821], ["Cl", "8j", 0.0861, 0.2591, 0.3194]], "relaxed_in": "r²SCAN+U+rVV10 (U = 1 eV on V)", "starting_structure": "a calculated one from the Alexandria database"}, "ground_state": {"method": "r²SCAN+U+rVV10", "program": "dft", "energy_above_hull_meV_per_atom": 40, "band_gap_eV": 0.17, "magnetic_order": "antiferromagnetic", "kind_of_order_is_decided_in_this_method": false}, "notes_on_the_results": {"notes": ["Those differ slightly, which adds to the error of any difference between the runs, and can by itself fail a check.", "HSE06 was started in more than one way, since it can stay in whichever state of an open shell it begins with.", "The run that is given began from a filling of the orbitals that a search in PBEsol+U had found, with a U on the d or f orbitals in its semilocal first stage alone.", "It ends 0.5 meV per atom below the state that HSE06 reaches from r²SCAN+U+rVV10's moments alone, on the same structure.", "Its orbitals have less symmetry than the structure, which wasn't relaxed in that state.", "A distortion would probably widen the gap, and an edge may lie at only some of the k-points that the structure makes equivalent.", "Another state of the electrons lies only 0.5 meV per atom above this one in HSE06, and has a gap of about 0.4 eV, so the result hangs on a very small difference in energy.", "The remaining notes are on the crystal's structure and ground state.", "The crystal's relaxation began in space group P-3m1 with 15 atoms in the primitive cell, and didn't keep that symmetry.", "The magnetic order is undecided, since a last start reached a state below the one that is given, and no other orders were tried there.", "Relaxed from bonds that are long and short in turn from ion to ion, which the starting structure's symmetry forbids, the crystal reaches a state with parallel spins that lies 41 meV per V below the state that is given. That shifts atoms by up to 0.54 Å, and the gain includes any tilts or other moves that come with it. So it would distort, and the values are the undistorted crystal's."]}, "run_times": {"this_property": ["HSE06 single point with band energies, 2 runs (30 atoms, 12 k-points, bands at 6 k-points, spin-polarised): 86 s to 3.8 min each on 32 vCPUs (Intel Xeon).", "PBEsol+U single point, 2 runs (30 atoms, 4 k-points, spin-polarised): 11 to 32 s each on 4 vCPUs (Intel Xeon).", "PBEsol+U search for the lowest filling of the orbitals (30 atoms, 4 k-points, spin-polarised, light settings): 8.9 min on 4 vCPUs (Intel Xeon).", "HSE06 single point with band energies (30 atoms, 12 k-points, bands at 5 k-points, spin-polarised): 17 min on 32 vCPUs (Intel Xeon).", "Together these used 12 vCPU-hours."]}}